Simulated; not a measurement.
{"material": "A free film of anatase (I4₁/amd) TiO2 with (112) faces, 2 layers of cations thick, at its crystal's own lattice, bare", "series": ["A free film of anatase (I4₁/amd) TiO2 with (112) faces, at its crystal's own lattice, bare. What changes is the thickness."], "method": "Plane-wave PAW DFT in VASP 6.6.1, with static nuclei and a 600 eV cutoff, on a neutral periodic film of Ti4O8 with 14 Å of vacuum and a dipole correction. It was cut from the crystal's r²SCAN+rVV10 structure (indexed on a cell of 3.775, 3.775 and 9.530 Å at 90.0°, 90.0° and 90.0°), with a face of 5.338 × 5.462 Å at 90.0°. Energies are on a 2×2 k-mesh that is shifted off Γ. Levels are on a 2×2 one with Γ, which can miss a band's edge, and so are HSE06's energies, as differences from r²SCAN+rVV10's. One-shot HSE06 is HSE06's energy and levels on r²SCAN+rVV10's orbitals, without self-consistency. There is no vibrational energy, substrate or electrode. The learned potential PET-MAD, with an electrostatic term of ours, relaxed 183 arrangements of a face on 1 cut between the layers of cations, with the inside held, and then 16 whole films. It also relaxed 1 start made from the forms that like films take at another thickness or strain, in a smaller cell or in a like compound. With steps from PET-MAD, r²SCAN+rVV10 relaxed 4 structures, and this is the lowest. The others ended +0.00, +0.00 and +0.00 eV from it. One that only DFT keeps may have little or no barrier against leaving its phase. No larger cell was searched, and no other phase unless this film or a like one fell into it. Every atom was free, with no symmetry. The other functionals' values are single points on that structure and on its crystal's. By our own marks, a film keeps its phase if at most a twentieth of its middle layers' bonds break, as few are new, and as vectors they lie within 0.35 Å of the crystal's on average. A bond that moves by over 1.2 Å counts as broken.", "known_errors": ["r²SCAN+rVV10's bare surface energies, as means over Wulff shapes, against 17 measured on oxides, nearly all by calorimetry on powders: 28% off on average (our mark is 25%), and 7 are too large in size; the changes between them are 79% off (mark 50%), and 37 of 49 go the right way. This missed our marks. The measurements disagree too: monoclinic ZrO2 has 3.45 J/m² by its heat of solution (Radha et al., 2009), and 1.93 by that of adsorbing water (Drazin and Castro, 2015).", "r²SCAN+rVV10's shifts of the outer atoms, against 18 from diffraction on TiO2, Al2O3, MgO and ZnO: 64% off on average (our mark is 40%), and 12 are too large in size; 16 of 18 have the right sign. This missed our marks.", "The crystals' ionisation energies in HSE06, one-shot or self-consistent, against 9 from photoemission on oxides and GaN: 7% off on average (our mark is 10%), and 3 are too large in size; the changes between them are 71% off (mark 50%), and 24 of 27 go the right way. This missed our marks.", "A search with twice the effort, from another seed, found a lower form, by over 0.02 J/m², in 0 of 40 bare films that keep their phase. The largest gain was 0.00 J/m², or 0% of their mean surface energy.", "The records give the forms so found, but a film with no such start may have missed as much.", "In PBEsol, Quantum ESPRESSO's energies for each area differ from VASP's by 1.1% on average, in 82 of our bare films.", "On average over the 83 of our bare TiO2 films that had both, one-shot HSE06 differs from self-consistent HSE06 by 1.2% in the energy for each area, -0.04 eV (-0.4%) in the ionisation energy and +0.40 eV (+10.1%) in the gap.", "All these functionals put the anatase, brookite and α-PbO₂-type crystals under rutile, but calorimetry has the first two 27 and 7 meV per cation over it (Ranade et al., 2002), so comparisons of TiO2's phases are biased against rutile."], "doubts": ["Some of these results are doubtful; see the notes after them."], "thickness_at_the_crystal's_density_nm": 0.47, "r²SCAN+rVV10_phase": "Of the 12 bonds that its middle has as cut, it has broken 0, and it has made 0 new. As vectors they lie 0.66 Å from the crystal's. The coordination there is 4.2. So it has left its phase, as it was cut.", "energies": {"about": "The film's energy over that of its crystal, for the area of its two faces, so it's their mean.", "excess_energy_J_per_m2": {"r²SCAN+rVV10": 0.898, "r²SCAN": 0.73, "PBEsol": 0.636, "LDA": 0.843, "one-shot HSE06": 0.604, "HSE06": 0.616, "spread_as_percent_of_the_main_value": 33}, "the_compound's_usual_phase": "rutile (P4₂/mnm)", "the_film's_energy_over_that_phase's_crystal_meV_per_cation": {"r²SCAN+rVV10": 813.1, "r²SCAN": 621.3, "PBEsol": 514.9, "LDA": 731.4, "one-shot HSE06": 458.9, "HSE06": 469.0}, "its_own_crystal's_part_of_that_meV_per_cation": {"r²SCAN+rVV10": -4.3, "r²SCAN": -42.5, "PBEsol": -63.4, "LDA": -35.8, "one-shot HSE06": -90.5, "HSE06": -91.7}}, "r²SCAN+rVV10_stress": {"about": "The film's stress beyond its crystal's, as the mean of its two faces. It's positive where a face would shrink, and x is along the cell's first axis.", "excess_stress_N_per_m": {"xx": -0.96, "yy": -1.07, "xy": 0.0}}, "levels_eV": {"the_top's_vacuum_over_the_bottom's": {"r²SCAN+rVV10": 0.0, "r²SCAN": 0.0, "PBEsol": 0.0, "LDA": 0.0, "HSE06": 0.0}, "about_the_edges": "Against the vacuum beside each face. The film's own edges are its last filled and first empty levels, wherever in the film they lie.", "the_film's_own_edges": {"r²SCAN+rVV10": {"top": {"ionisation_energy": 8.61, "electron_affinity": 4.63}, "bottom": {"ionisation_energy": 8.61, "electron_affinity": 4.63}, "gap": 3.98}, "one-shot HSE06": {"top": {"ionisation_energy": 9.32, "electron_affinity": 3.73}, "bottom": {"ionisation_energy": 9.32, "electron_affinity": 3.73}, "gap": 5.58}, "HSE06": {"top": {"ionisation_energy": 9.39, "electron_affinity": 4.17}, "bottom": {"ionisation_energy": 9.39, "electron_affinity": 4.17}, "gap": 5.21}}}, "r²SCAN+rVV10_structure": {"about": "Coordinations are Hoppe's effective ones, with their weighted bond lengths. An anion's charge is Bader's, with its hydrogens'. A face's anions are those down to 1.2 Å under its outer layer of cations.", "space_group_within_0.05_A": "P2_1/c", "its_cut_leaves_two_like_faces": true, "the_crystal": {"coordination": 6.0, "bond_A": 1.945, "bader_charge_e": 2.36, "anions": ["4 O on 3 cations at 1.95 Å, -1.18 e"]}, "layers_of_cations_from_the_top": {"coordination": [4.2, 4.2], "bond_A": [1.846, 1.846], "bader_charge_e": [2.25, 2.25]}, "spacings_between_them_A": [1.884], "their_changes_from_the_crystal's_percent": [-19.1], "each_face's_anions_and_any_foreign_ones_inside": {"top": ["2 O on 2 cations at 1.81 Å, -1.06 e", "2 O on 3 cations at 1.99 Å, -1.19 e"], "bottom": ["2 O on 2 cations at 1.81 Å, -1.06 e", "2 O on 3 cations at 1.99 Å, -1.19 e"]}, "cell_A": [[5.338, 0.0, 0.0], [0.0, 5.462, 0.0], [0.0, 0.0, 17.9]], "fractional_positions": {"O": "0.9483 0.8897 0.6087; 0.8010 0.3896 0.6087; 0.2988 0.5872 0.5218; 0.4505 0.0873 0.5218; 0.7988 0.7860 0.4782; 0.9505 0.2859 0.4782; 0.4483 0.4836 0.3913; 0.3011 0.9835 0.3913", "Ti": "0.9668 0.6146 0.5527; 0.7826 0.1146 0.5526; 0.4667 0.7586 0.4474; 0.2826 0.2586 0.4474"}}, "notes_on_the_results": {"doubts": ["This film has left the phase that it was cut from, so its values are those of what it became, and its energy for each area isn't that phase's surface energy. "]}, "run_times": ["a crystal's r²SCAN+rVV10 relaxation in VASP, with steps from PET-MAD, 2 runs (6 atoms): 218 to 370 s each on 8 vCPUs (AMD EPYC, Intel Xeon).", "a search of the faces with the learned potential PET-MAD, 2 runs (12 atoms): 74 to 123 s each on 16 vCPUs (AMD EPYC, Intel Xeon).", "a film's r²SCAN+rVV10 relaxation in VASP, with steps from PET-MAD, 4 runs (12 atoms): 302 to 1,080 s each on 8 vCPUs (AMD EPYC, Intel Xeon).", "relaxations with the learned potential PET-MAD (12 atoms): 27 s on 8 vCPUs (AMD EPYC).", "a film's single points in VASP, in r²SCAN+rVV10, r²SCAN, PBEsol and the LDA, with Bader's charges by critic2 (12 atoms): 191 s on 8 vCPUs (AMD EPYC).", "a film's one-shot HSE06 single point in VASP, after one in r²SCAN+rVV10 (12 atoms): 102 s on 16 vCPUs (AMD EPYC).", "a film's HSE06 single point in VASP, after one in r²SCAN+rVV10 (12 atoms): 382 s on 16 vCPUs (AMD EPYC).", "a crystal's single points in VASP, in r²SCAN+rVV10, r²SCAN, PBEsol and the LDA, with Bader's charges by critic2, 3 runs (6 atoms): 137 to 302 s each on 8 vCPUs (AMD EPYC).", "a crystal's one-shot HSE06 single point in VASP, after one in r²SCAN+rVV10, 3 runs (6 atoms): 66 to 351 s each on 8 vCPUs (AMD EPYC, Intel Xeon).", "a crystal's HSE06 single point in VASP, after one in r²SCAN+rVV10, 2 runs (6 atoms): 801 to 1,172 s each on 16 vCPUs (AMD EPYC).", "a crystal's HSE06 single point in VASP, after one in r²SCAN+rVV10 (6 atoms): 2,179 s on 32 vCPUs (AMD EPYC).", "a crystal's r²SCAN+rVV10 relaxation in VASP, with steps from PET-MAD, 2 runs (12 to 24 atoms): 394 to 976 s each on 16 vCPUs (AMD EPYC, Intel Xeon)."]}